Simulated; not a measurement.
{"formula": "Ba2SrTeO6", "space_group": "C2/m", "property": "band gap", "method": {"name": "HSE06, without phonons or spin–orbit coupling, but for the values that name the coupling", "program": "dft"}, "notes": ["The change that spin–orbit coupling makes to the gap is from HSE06 made self-consistent with it.", "Coordinates of k are in the reciprocal axes of the conventional cell."], "structure": {"cell": {"a": 10.499, "b": 6.054, "c": 6.127, "beta": 125.22}, "sites": [["Ba", "4i", 0.2482, 0, 0.7448], ["Sr", "2a", 0, 0, 0], ["Te", "2d", 0, 0.5, 0.5], ["O", "4i", 0.2786, 0, 0.2214], ["O", "8j", 0.0307, 0.2746, 0.3108]], "relaxed_in": "r²SCAN", "starting_structure": "a calculated one from the Open Quantum Materials Database"}, "values": {"band_gap_eV": 5.27, "gap_type": "indirect", "valence_top_at": "zone-boundary point k = (0.5, 0.5, −0.5)", "conduction_bottom_at": "Γ", "least_direct_gap_eV": 5.35, "least_direct_gap_at": "Γ", "band_gap_with_spin_orbit_eV": 5.28, "least_direct_gap_with_spin_orbit_eV": 5.36}, "ground_state": {"method": "r²SCAN", "program": "dft", "energy_above_hull_meV_per_atom": 0, "band_gap_eV": 4.25, "band_gap_with_spin_orbit_eV": 4.26, "magnetic_order": "none"}, "notes_on_the_results": {"on_the_method": {"known_error": "In our tests on crystals other than halides to which it gave 4 to 6 eV, HSE06 missed 14 measured band gaps by 0.4 eV on average, nearly always too narrow, and 28 edges of absorption by as much, either way."}}, "run_times": {"this_property": ["HSE06 single point with band energies, 2 runs (10 atoms, 3×3×3 k-mesh): 10 s (bands at 1 k-point) and 15 s (bands at 7 k-points) on 16 vCPUs (AMD EPYC).", "HSE06+SOC single point with band energies (10 atoms, 3×3×3 k-mesh, bands at 1 k-point): 68 s on 16 vCPUs (AMD EPYC).", "Together these used 25 vCPU-minutes."]}}